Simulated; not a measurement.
{"formula": "TlGeF5", "space_group": "C2/c", "property": "orbital make-up of the electronic states", "method": {"name": "r²SCAN, with Löwdin's projections of the states", "program": "our DFT code", "known_error": "In our tests on 61 crystals, our DFT code and VASP agreed within 0.05 eV on a centre and 1 point on a share nine times in ten, but another choice of orbitals often changes a share by 10 to 60% of itself, and typically moves a centre by 0.1 eV, or by 0.3 for an early metal's d and 0.7 for a metal's p."}, "notes": ["Our DFT code projects the states on free atoms' orbitals, made orthogonal by Löwdin's method, and our own script averages over energy, so counts and shares are approximate.", "A shell's centre is the mean energy of the middle 80% of its filled states, over all its element's atoms, and its marks are the means around their 10% and 90% points. Its count includes its share of the bonds, so a formally empty shell has one too.", "What a shell has below the lowest energy that is counted, as in the 2s bands of N, O and F, is left out, so its count can be short.", "Energies are from the valence-band top, and states are counted down to −12 eV, or −17 for Tl 6s and Ge 4s. A shell may have gaps between its marks, so its centre is a mean and needn't be a level. Weight in a distant band can pull a mark far out, and the centre too.", "The shares of the highest filled and the lowest empty state are means over any states that are degenerate with them. Those within 0.3 eV can differ, since a flatter band nearby can outweigh that state.", "The rest of the states lies in shells that aren't named, such as most elements' outer s, or in no orbital, as between the atoms.", "These states are calculated without spin–orbit coupling, which would split Tl 6p.", "The remaining notes are on the crystal's structure and ground state.", "Without spin–orbit coupling, the gap in r²SCAN of a halide of Tl or Pb is typically about 10% too narrow.", "With spin–orbit coupling a gap in r²SCAN is usually too narrow, so it needn't be nearer the real one than the gap without."], "structure": {"cell": {"a": 7.711, "b": 7.693, "c": 7.398, "beta": 92.88}, "sites": [["Tl", "4e", 0, 0.4747, 0.25], ["Ge", "4a", 0, 0, 0], ["F", "4e", 0, 0.0655, 0.25], ["F", "8f", 0.0573, 0.2159, 0.5574], ["F", "8f", 0.2225, 0.0548, 0.9967]], "relaxed_in": "r²SCAN", "starting_structure": "a calculated one from the Alexandria database"}, "values": {"filled_shells": {"Tl 6s": {"electrons_per_atom": 1.9, "centre_eV": -1.19, "lower_mark_eV": -4.2, "upper_mark_eV": -0.1}, "Tl 6p": {"electrons_per_atom": 0.4, "centre_eV": -3.32, "lower_mark_eV": -5.3, "upper_mark_eV": -1.3}, "Ge 4s": {"electrons_per_atom": 0.5, "centre_eV": -8.09, "lower_mark_eV": -8.9, "upper_mark_eV": -5.8}, "Ge 4p": {"electrons_per_atom": 0.7, "centre_eV": -5.11, "lower_mark_eV": -7.2, "upper_mark_eV": -3.3}, "F 2p": {"electrons_per_atom": 5.6, "centre_eV": -3.07, "lower_mark_eV": -5.7, "upper_mark_eV": -1.7}}, "shares_within_0.3_eV_of_the_valence_band_top_percent": {"Tl 6s": 69, "F 2p": 28, "Tl 6p": 2, "the rest": 1}, "shares_within_0.3_eV_of_the_conduction_band_bottom_percent": {"Tl 6p": 44, "Ge 4s": 26, "F 2p": 16, "the rest": 13}, "shares_of_the_highest_filled_state_percent": {"Tl 6s": 72, "F 2p": 28}, "shares_of_the_lowest_empty_state_percent": {"Tl 6p": 46, "Ge 4s": 25, "F 2p": 15, "the rest": 14}}, "ground_state": {"method": "r²SCAN", "program": "our DFT code", "energy_above_hull_meV_per_atom": 0, "magnetic_order": "none"}, "run_times": {"this_property": ["Our DFT code, r²SCAN single point with density of states (14 atoms, 100 k-points, 800-point k-mesh for the density of states): 27 s on 16 vCPUs (Intel Xeon)."]}}